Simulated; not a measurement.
{"formula": "Ba2Mg3H10", "space_group": "C2/m", "property": "Seebeck coefficient against doping and temperature", "of": {"carriers": "holes"}, "method": {"name": "Boltzmann equation at a constant relaxation time, on r²SCAN's bands with spin–orbit coupling", "program": "The DFT code and BoltzTraP2 26.3.1", "known_error": "In our only tests with gaps over 1 eV in r²SCAN, on three oxides and TiCoSb, whose gaps reach 2.2 eV, it fell short of all 14 measured coefficients, typically by a third. Our checks add no k-points between the lines that a note describes, so a value can occasionally be off by several times what they show, above all where many bands cross near an edge, as in a supercell."}, "notes": ["Each mass is that of one parabolic band with as many holes and the same conductivity or Seebeck coefficient.", "The values without an axis are for grains of all orientations side by side. In so low a symmetry the axes are the conductivity's principal ones, which are found anew at each doping and temperature.", "While one sign of carrier conducts, the coefficient depends on how the relaxation time changes with energy, and not on its length. The second set of values has scattering in proportion to the density of states, which in doped crystals missed measurements by more, nearly always falling short, and sometimes had the wrong sign.", "The highest power factor is sought among the dopings of 10¹⁷ to 10²¹ per cm³ that give the coefficient the carriers' own sign, and leave the Fermi level within 0.5 eV of the gap.", "Doping only moves the Fermi level in the static crystal's bands, which is crude at 10²¹ per cm³. Phonon drag and polarons are left out, and whether the crystal can be so doped or so heated isn't calculated.", "The remaining notes are on the crystal's structure and ground state.", "The gap in r²SCAN is typically 20 to 30% too narrow, by our tests."], "values": {"net_doping_per_cm3": [1e+18, 1e+19, 1e+20, 1e+21], "seebeck_coefficient_microvolt_per_K": {"300 K": [663, 465, 269, 92], "600 K": [731, 532, 334, 140], "900 K": [760, 561, 363, 163]}, "seebeck_coefficient_with_scattering_by_density_of_states_microvolt_per_K": {"300 K": [621, 424, 235, 90], "600 K": [718, 520, 324, 141], "900 K": [756, 557, 359, 163]}, "seebeck_coefficient_by_axis_microvolt_per_K": {"best conducting": {"300 K": [685, 486, 290, 103], "600 K": [742, 544, 345, 143], "900 K": [762, 564, 365, 160]}, "second": {"300 K": [633, 435, 239, 63], "600 K": [706, 508, 311, 129], "900 K": [751, 553, 356, 166]}, "third": {"300 K": [641, 443, 250, 90], "600 K": [728, 530, 333, 149], "900 K": [771, 573, 375, 183]}}, "conductivity_over_relaxation_time_1e18_per_ohm_m_s": {"300 K": [0.014, 0.14, 1.4, 12], "600 K": [0.013, 0.13, 1.2, 12], "900 K": [0.011, 0.11, 1.1, 11]}, "conductivity_over_relaxation_time_by_axis_1e18_per_ohm_m_s": {"best conducting": {"300 K": [0.024, 0.24, 2.4, 25], "600 K": [0.024, 0.24, 2.4, 24], "900 K": [0.023, 0.23, 2.3, 22]}, "second": {"300 K": [0.016, 0.16, 1.5, 9.3], "600 K": [0.011, 0.11, 1.1, 8.6], "900 K": [0.0092, 0.092, 0.91, 8.1]}, "third": {"300 K": [0.0031, 0.03, 0.29, 2.2], "600 K": [0.0024, 0.024, 0.24, 2.2], "900 K": [0.0023, 0.023, 0.23, 2.2]}}, "fermi_level_below_the_valence_band_top_eV": {"300 K": [-0.14, -0.08, -0.01, 0.08], "600 K": [-0.33, -0.21, -0.08, 0.07], "900 K": [-0.53, -0.35, -0.17, 0.04]}, "conductivity_mass_in_electron_masses": {"300 K": [2.0, 2.0, 2.0, 2.3], "600 K": [2.2, 2.3, 2.3, 2.4], "900 K": [2.5, 2.5, 2.5, 2.6]}, "seebeck_mass_in_electron_masses": {"300 K": [3.7, 3.7, 3.7, 3.3], "600 K": [3.1, 3.1, 3.1, 2.8], "900 K": [2.6, 2.6, 2.6, 2.3]}, "highest_power_factor_over_relaxation_time_1e10_W_per_m_K2_s": {"300 K": 13, "600 K": 24, "900 K": 29}, "doping_at_that_power_factor_per_cm3": {"300 K": 4e+20, "600 K": 7e+20, "900 K": 8e+20}, "seebeck_coefficient_at_that_power_factor_microvolt_per_K": {"300 K": 163, "600 K": 175, "900 K": 183}, "gap_of_these_bands_eV": 3.61}, "structure": {"cell": {"a": 17.936, "b": 5.835, "c": 7.836, "beta": 111.92}, "sites": [["Ba", "4i", 0.1149, 0, 0.7238], ["Ba", "4i", 0.215, 0, 0.3064], ["Mg", "4g", 0, 0.2457, 0], ["Mg", "4i", 0.3266, 0, 0.988], ["Mg", "4i", 0.4268, 0, 0.5547], ["H", "4e", 0.25, 0.25, 0], ["H", "4h", 0, 0.2811, 0.5], ["H", "4i", 0.0226, 0, 0.1804], ["H", "4i", 0.2671, 0, 0.7265], ["H", "4i", 0.3651, 0, 0.2552], ["H", "4i", 0.4771, 0, 0.8231], ["H", "8j", 0.1097, 0.2405, 0.0177], ["H", "8j", 0.1502, 0.2639, 0.4847]], "relaxed_in": "r²SCAN", "starting_structure": "a calculated one from the Materials Project"}, "ground_state": {"method": "r²SCAN", "program": "dft", "energy_above_hull_meV_per_atom": 0, "magnetic_order": "none"}, "notes_on_the_results": {"notes": ["The bands have a gap of 3.61 eV, against a gap of 3.61 eV without spin–orbit coupling.", "Within 0.3 eV of their top, the valence bands have maxima at a point near k = (0.99, 0.32, 0) (2 valleys). Here k is in the reciprocal axes of the conventional cell. Valleys with a barrier of under 15 meV between them count as one. Where two bands cross, the interpolation can make the crossing look like a valley.", "The sums count the calculated bands' states within 1.2 eV of the band edges, with BoltzTraP2's limit on the Fermi function's argument (fd._FD_XMAX) set to 60. For the second set, our script finds the mean squared velocity at each energy in bins of 0.005 meV, on up to eight randomly shifted k-meshes.", "BoltzTraP2 interpolated the bands from 750 k-points that symmetry leaves distinct, and misses further points near the edges by about 1 meV. The crystal's lattice planes lie up to 8.3 Å apart, so each k-point near a band edge was put on a line of 16 across the zone, at right angles to those planes. As a check, the sums were repeated with lines of half as many, and with a Fourier series that is smoother from one line to the next, each time with other random shifts. That changes the given tables of Seebeck coefficients and conductivities by 1% or less, with a coefficient's size taken as at least 86 μV/K and at most 500."]}, "run_times": {"this_property": ["r²SCAN+SOC single point with band energies, 3 runs (30 atoms, 24 k-points): from 18 s (bands at 36 k-points) to 51 s (bands at 224 k-points) on 16 vCPUs (AMD EPYC), summing to 99 s.", "r²SCAN+SOC single point with band energies, 2 runs (30 atoms, 24 k-points, bands at 234 k-points): 2.2 to 3.5 min each on 16 vCPUs (Intel Xeon).", "BoltzTraP2, band interpolation and Boltzmann transport, 3 runs (30 atoms, 14 bands): from 17 s to 19 s (both of those: 750 irreducible k-points) on 4 vCPUs (AMD EPYC), summing to 54 s.", "BoltzTraP2, band interpolation and search for valleys (30 atoms, 14 bands, 288 irreducible k-points): 3 s on 4 vCPUs (AMD EPYC).", "Together these used 2.0 vCPU-hours."]}}